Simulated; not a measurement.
{"material": "amorphous In₁₀Te₅₇Se₃₃", "family": "infrared chalcogenide glasses", "design": {"base": "Te", "second": "Se", "second_percent": 33, "third": "In", "third_percent": 10, "fourth": null, "fourth_percent": 0}, "nominal_atomic_percent": {"In": 10.0, "Se": 33.0, "Te": 57.0}, "method": "A learned potential (a NEP) made 4 melts of about 100 atoms at 1400 K. The DFT code then cooled them on r²SCAN+rVV10's own forces, from 1200 to 300 K at 14 K/ps under 0.3 GPa, at Γ, with large-core PAW datasets, a cutoff of 300 eV, a smearing of 0.15 eV, steps of 10 fs and a loose convergence of the electrons. It then relaxed the atoms and the volume at 0 K, with its usual datasets. The load was chosen to bring six trial glasses near their measured densities when a learned potential cooled them. So fast a quench leaves more disorder than a real glass has, and the composition may really crystallise or unmix. The DFT code calculated the cells in r²SCAN+rVV10 at Γ, without spin. A cell counts as relaxed if no force is over 0.15 eV/Å. A learned potential proposes how the ions follow a strain or a field, and directions in which it slides are pinned. That can leave one cell's modulus a fifth too high. The moduli are Voigt's averages, an upper bound. Neighbours are counted within 0.4 Å of the sum of their covalent radii but not across four-membered rings, and their means are over the atoms. The mean bond length averages each kind of bond's median. The formation energy is from the elements' crystals, in the same build and at the same cutoff but on their own k-meshes, with no correction. The electrons' responses are plain r²SCAN's. ε∞ and the Born charges are by perturbation theory, on a shifted 2×2×2 mesh. The spectrum is the DFT code's, of independent electrons on a 2×2×2 mesh, with the empty bands raised by HSE06's shift. Tauc's line is fitted where α is 100,000 to 400,000 per cm. The index is at 1550 nm, from that spectrum alone. The index leaves out the defects' absorption, below the Tauc gap or under 0.25 eV in r²SCAN. From that cut up to the foot of the range of Tauc's fit, or to 0.2 eV above the cut if that is higher, ε₂ is capped by a curve of Tauc's form, (1 − cut/E)², which is scaled to meet the spectrum there, so that ε₂ falls to zero with no step. That shape is a choice. The index's standard error holds the cut and the cap still. A nearly gapless cell's index can be a fifth from the others'. The gap between a cell's HSE06 levels is left out where its gap at Γ in r²SCAN+rVV10 is under 0.25 eV, as such a cell may have a lower state with spin. In plain r²SCAN the mean gap of the cells whose HSE06 gaps are given is 0.42 eV at Γ, but 0.33 eV on the spectrum's mesh, so a gap at Γ can overstate a cell's band gap.", "check_against_measurements": "None of these values has been checked against measurements.", "density_g_per_cm3": {"mean": 5.355, "standard_error": 0.035, "cells": 4}, "youngs_modulus_gpa": null, "refractive_index": {"mean": 3.727, "standard_error": 0.068, "cells": 4}, "static_dielectric_constant": {"mean": 26.984, "standard_error": 0.083, "cells": 2}, "tauc_gap_ev": {"mean": 0.865, "standard_error": 0.026, "cells": 4}, "mean_coordination": {"mean": 2.435, "standard_error": 0.046, "cells": 4}, "mean_bond_length_angstrom": {"mean": 2.688, "standard_error": 0.007, "cells": 4}, "formation_energy_ev_per_atom": {"mean": -0.05, "standard_error": 0.002, "cells": 4}, "reuss_lower_bound_on_youngs_modulus_gpa": null, "neighbours": {"In": {"Se": {"number": 3.1, "median_distance_angstrom": 2.624}, "Te": {"number": 1.125, "median_distance_angstrom": 2.849}}, "Se": {"In": {"number": 0.939, "median_distance_angstrom": 2.624}, "Se": {"number": 0.182, "median_distance_angstrom": 2.377}, "Te": {"number": 1.068, "median_distance_angstrom": 2.586}}, "Te": {"In": {"number": 0.197, "median_distance_angstrom": 2.849}, "Se": {"number": 0.618, "median_distance_angstrom": 2.586}, "Te": {"number": 1.447, "median_distance_angstrom": 2.803}}}, "spectrum": {"note": "Near and below the gap it includes the defect states that so fast a quench leaves. There one cell's transition can dominate, and so coarse a mesh can exaggerate it. Points that those lowest transitions dominate are left out.", "photon_energy_ev": [0.9, 1.4, 1.9, 2.4, 2.9, 3.4, 3.9], "epsilon_2": [1.617, 5.744, 11.061, 13.724, 14.175, 12.92, 10.236]}, "each_cells_hse06_gap_between_levels_at_gamma_ev": [null, 0.498, 0.761, 0.693], "hse06_shift_of_the_spectrum_ev": 0.34, "each_cells_refractive_index": [3.554, 3.726, 3.73, 3.889], "notes_on_the_results": {"why_null": "Values of youngs_modulus_gpa and reuss_lower_bound_on_youngs_modulus_gpa that aren't known to be sound are left out.", "remarks": ["Cell 1 gave no response to a field. Its gap in r²SCAN is under 0.25 eV, at Γ or on a 2×2×2 mesh, which is too narrow for a response to a field.", "Cell 2 gave no response to a field. Its gap in r²SCAN is under 0.25 eV, at Γ or on a 2×2×2 mesh, which is too narrow for a response to a field.", "HSE06's highest filled and lowest empty levels at Γ may be a defect's.", "HSE06's shift is how much further apart it puts the six levels on each side of the gap, on average, than r²SCAN does.", "Tauc's line is fitted to the cells' mean r²SCAN spectrum of independent electrons, raised by HSE06's shift, where α is 100,000 to 400,000 cm⁻¹.", "The cells that have a spectrum have a mean density of 5.355 g/cm³.", "The index depends on the place and the shape of its cut. With a linear ramp from 0.2 eV below the cut to 0.2 eV above it, in place of the cap, it would be 3.797."]}, "run_times": ["melt and quench on a learned NEP in LAMMPS, and an anneal on PET-MAD-S 1.6, of which only 4 hot melts are used here, 6 runs (100 atoms): 889 to 1,109 s each on 4 vCPUs (AMD EPYC).", "r²SCAN+rVV10 dynamics in the DFT code, for one of a quench's four stages, 16 runs (100 atoms): 167 to 236 s each on one H100.", "r²SCAN+rVV10 relaxation, 4 runs (100 atoms): 138 to 224 s each on 8 vCPUs (AMD EPYC).", "r²SCAN optical spectrum and HSE06 levels in the DFT code, 4 runs (100 atoms): 117 to 161 s each on 16 vCPUs (AMD EPYC).", "r²SCAN+rVV10 elastic constants in the DFT code, with the ions' moves proposed by the learned potential PET-MAD-S 1.6, 4 runs (100 atoms): 257 to 576 s each on 16 vCPUs (AMD EPYC, Intel Xeon).", "r²SCAN response to a field in the DFT code, 2 runs (100 atoms): 24 to 29 s each on one H100.", "r²SCAN+rVV10 force constants in the DFT code, along moves proposed by the learned potential PET-MAD-S 1.6, 2 runs (100 atoms): 145 to 171 s each on 16 vCPUs (AMD EPYC)."]}